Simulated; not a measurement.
{"formula": "AgCdInSe3", "space_group": "Cm", "property": "point defect", "of": {"defect": "Ag vacancy"}, "method": {"name": "r²SCAN+rVV10 supercell at one k-point, searched from several starting structures in PBEsol, corrected for its size, and set against HSE06's band edges", "program": "VASP 6.6.1, with our DFT code for the band edges and the permittivity, and pydefect 0.10.1 for the correction", "known_error": "This sort of defect wasn't checked systematically, but donors' levels deeper than 0.1 eV were 0.4 eV from measured ones on average, and anion vacancies' 0.6 eV; formation energies were 0.5 eV off for Schottky and Frenkel pairs, nearly all in halides, and a like calculation of neutral oxygen vacancies was 0.8 eV off."}, "notes": ["The remaining notes are on the crystal's structure and ground state.", "r²SCAN+rVV10 puts Cu's and Ag's filled d levels too high, so such a compound's gap is typically 0.6 to 1.1 eV too narrow, and can close."], "caution": "Some of these results are doubtful; see the notes after them.", "values": {"host_band_gap_eV": 0.74, "stable_charges": [0, -1], "further_charges_may_be_stable": true, "transition_levels": [{"charges": "0/-1", "above_valence_band_eV": null, "below_conduction_band_eV": null}], "formation_energy_with_fermi_level_at_valence_band_top_eV": {"0": null, "-1": 0.83}, "formation_energy_with_fermi_level_in_mid_gap_eV": 0.46, "growth_for_these_energies": {"favours_the_defect": "most", "chemical_potentials_from_elements_at_0_K_eV": {"Ag": -0.21}, "in_equilibrium_with": ["the phases into which the crystal would decompose, in its place", "solid CdSe from the Materials Project", "solid AgInSe₂ from the Materials Project", "solid AgSe₂ (structure by analogy)", "solid CdIn₂Se₄ from the Materials Project"]}, "opposite_growth": {"chemical_potentials_from_elements_at_0_K_eV": {"Ag": 0.0}, "in_equilibrium_with": ["the phases into which the crystal would decompose, in its place", "elemental Ag"], "adds_to_formation_energy_eV": 0.21}}, "structure": {"cell": {"a": 14.222, "b": 4.262, "c": 6.125, "beta": 115.62}, "sites": [["Ag", "2a", 0, 0, 0], ["Cd", "2a", 0.3344, 0, 0.3319], ["In", "2a", 0.6626, 0, 0.6458], ["Se", "2a", 0.1652, 0, 0.9042], ["Se", "2a", 0.4988, 0, 0.2459], ["Se", "2a", 0.831, 0, 0.5826]], "relaxed_in": "r²SCAN+rVV10", "starting_structure": "a calculated one, made by putting other elements into a structure from the Materials Project or the Crystallography Open Database and relaxing it with the learned potential PET-OMat"}, "ground_state": {"method": "r²SCAN+rVV10", "program": "our DFT code", "energy_above_hull_meV_per_atom": 14, "magnetic_order": "none"}, "notes_on_the_results": {"notes": ["Charges from +1 to −1 were calculated, in a supercell of 48 atoms whose images lie 10.5 Å apart. There, at one mean-value k-point, away from Γ, VASP relaxed six defect structures with PBEsol, and then, with r²SCAN+rVV10, the best at each charge that the defect held. A relaxation stops, often at its first step in the second functional, once it is predicted to gain under 4 meV more in the first or 8 meV in the second, and that gain is counted. One that runs out of steps may have up to 50 meV left. The size correction (after Kumagai and Oba) uses a static permittivity of 10.0 to 11.1 by axis, from our DFT code's perturbation theory with r²SCAN. That functional gives this crystal a direct gap of only 0.22 eV, so the permittivity is a rough one, from a coarse k-mesh that avoids the points of high symmetry.", "Aligned by the mean electrostatic potential, HSE06's valence-band top lies 0.35 eV below r²SCAN+rVV10's, and its conduction-band bottom 0.23 eV above r²SCAN+rVV10's, whose gap is 0.16 eV with the supercell's settings. Unless it is said below, a deep level stays put while those edges move, so its depth changes by that edge's shift.", "The level (0/−1) isn't settled: at a charge of 0, the search for a trapped hole found only one that has at most a quarter of its orbital on any one atom, and whose depth this method can't give. It isn't known whether the defect can turn positive.", "At a charge of −1, its 4 nearest Se (at first 2.61 to 2.66 Å away) move about 0.2 Å inwards.", "These energies put the crystal 14 meV per atom above its competing phases of other formulas, which is within the functional's error, so it is taken as level with them, which narrows the chemical potentials' range or fixes them.", "These further numbers aren't settled. At a charge of 0 the search for a trapped hole found one that is bound by 0.03 eV, but only 24% of it lies on its leading atom. The distortion that traps the hole costs 0.17 eV, so that its light would peak at 0.55 eV.", "These numbers aren't settled, and are only for information. With the Fermi level at the valence-band top, the formation energy came out at 0.80 eV or less at a charge of 0. A bound isn't a run's energy, but that of the next charge with a weakly bound carrier added."]}, "run_times": {"this_property": ["Our DFT code, r²SCAN single point, 2 runs (6 atoms): 9 s (60 k-points) and 12 s (243 k-points) on 4 vCPUs.", "Our DFT code, r²SCAN single point with band energies, 4 runs (6 atoms, 135 k-points): from 10 s (bands at 5 k-points) to 32 s (bands at 205 k-points) on 4 vCPUs, summing to 80 s.", "Our DFT code, HSE06 single point with band energies, 2 runs (6 atoms, 135 k-points): 2.5 min (bands at 1 k-point) and 3.6 min (bands at 5 k-points) on 16 vCPUs (AMD EPYC).", "Our DFT code, HSE06 single point (6 atoms, 135 k-points): 2.6 min on 16 vCPUs (AMD EPYC).", "Our DFT code, r²SCAN DFPT permittivity and Born charges with their ground state (6 atoms, 48 k-points): 3.6 min on 4 vCPUs (AMD EPYC).", "Our DFT code, r²SCAN DFPT Γ-point phonons with their ground state (6 atoms, 48 k-points): 4.3 min on 16 vCPUs (AMD EPYC).", "pydefect, finite-size charge corrections, 11 runs: 2 to 3 s each on 4 vCPUs, summing to 27 s.", "Its runs, timed or not, include those on the perfect crystal, and any on an element, but not those behind its hull of competing phases."]}}